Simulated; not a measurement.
{"formula": "SbP4O12", "space_group": "P2_1", "property": "Mössbauer parameters", "of": {"nucleus": "121Sb"}, "method": {"name": "r²SCAN", "program": "dft", "known_error": "In our tests its isomer shifts missed 16 measured ones by 0.5 mm/s on average, and its quadrupole couplings missed 83 measured ones of various elements, three of them Sb's, by 10% in the median."}, "notes": ["The parameters are for atoms at rest. Velocities are for the γ ray of 37.13 keV. The coupling is eQVzz, for the ground level's tabulated quadrupole moment Q of −543 mb (Stone, IAEA, INDC(NDS)-0833, 2021).", "The hyperfine field rests on the calculated magnetic order, leaves out its orbital and dipolar parts, and isn't given as a value. At Sb in Pd₂MnSb it was 15% too large (Phys. Rev. C 13, OSTI 7362589).", "The isomer shift is against InSb, from the density at the nucleus by a straight line that is fitted to the measured shifts of 16 sites. In our tests that line put InSb itself at +0.47 mm/s, and not at zero. How well it ranks similar crystals hasn't been tested.", "Spin–orbit coupling is left out, which can move the gradients at and beside Sb. In our tests it moved some heavy elements' by next to nothing, and Bi's in Bi₂Se₃ by over half.", "The gradients are those of the magnetic state, whose order, uneven filling of the orbitals or slight distortion can give a site a gradient or an asymmetry that the structure's symmetry forbids.", "The remaining notes are on the crystal's structure and ground state.", "r²SCAN can choose the wrong magnetic order, or give one to a crystal that really has none."], "caution": "The crystal's structure or ground state is in some doubt; see the notes after the results.", "values": {"sites": {"Sb": {"isomer_shift_mm_per_s": -3.42, "quadrupole_coupling_mm_per_s": 2.1, "Vzz_1e21_V_per_m2": -4.79, "asymmetry": 0.79, "Vzz_axis": "towards a neighbouring O", "contact_hyperfine_field_T": null}}}, "structure": {"cell": {"a": 7.053, "b": 8.651, "c": 7.318, "beta": 89.62}, "sites": [["Sb", "2a", 0.2513, -0.0162, 0.2517], ["P", "2a", 0.0218, 0.1771, 0.6165], ["P", "2a", 0.0769, 0.4531, 0.0904], ["P", "2a", 0.4149, 0.253, 0.5658], ["P", "2a", 0.4405, 0.6432, 0.0886], ["O", "2a", 0.0011, 0.959, 0.1025], ["O", "2a", 0.0225, 0.0968, 0.811], ["O", "2a", 0.0458, 0.0606, 0.4677], ["O", "2a", 0.0684, 0.3103, 0.1958], ["O", "2a", 0.1506, 0.7778, 0.3932], ["O", "2a", 0.2041, 0.2821, 0.6364], ["O", "2a", 0.2953, 0.5075, 0.0659], ["O", "2a", 0.3492, 0.7992, 0.0659], ["O", "2a", 0.4145, 0.1928, 0.3764], ["O", "2a", 0.3886, 0.1103, 0.0266], ["O", "2a", 0.4948, 0.1252, 0.7023], ["O", "2a", 0.511, 0.4054, 0.5978]], "relaxed_in": "r²SCAN", "starting_structure": "a calculated one from the Materials Project"}, "ground_state": {"method": "r²SCAN", "program": "dft", "energy_above_hull_meV_per_atom": 56, "magnetic_order": "antiferromagnetic"}, "notes_on_the_results": {"notes": ["At Sb the calculation gives a contact hyperfine field of size 793.0 T.", "By Löwdin's projections, Sb's valence shell holds 1.48 s and 1.53 p electrons, of which the p orbital along the axis of Vzz holds 0.51 electrons, and the two across it 0.51 each on average. These counts move charge from anions to cations, so they compare only between sites with like neighbours, and to about 0.03 electron. In our tests an imbalance of under 0.2 electron followed the gradient poorly. In a few test crystals an s electron was worth about −19 mm/s of shift, and a p electron +1.", "The remaining notes are on the crystal's structure and ground state.", "Another structure of this formula, one from the Materials Project in space group C2/c, lies 14 meV per atom below the crystal.", "In r²SCAN, a gap as narrow as this crystal's is often half the real one, or less.", "By the formula's charges, its Sb has a partly filled s shell, so in the real crystal those ions may split into two valences, and have no moments. In our tests the lowest forms of BaBiO₃, SrBiO₃ and BiO₂ had two Bi sites and no moments."]}, "run_times": {"this_property": ["r²SCAN single point with electric field gradients (34 atoms, 90 k-points, spin-polarised): 62 s on 16 vCPUs (AMD EPYC).", "r²SCAN single point (34 atoms, 90 k-points, spin-polarised): 1.7 min on 16 vCPUs (AMD EPYC).", "Together these used 43 vCPU-minutes."]}}